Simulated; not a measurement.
{"film": "amorphous In–Ga–Zn oxide (In:Ga:Zn = 1:1:4)", "defect": "one H in an oxygen vacancy", "method": "Plane-wave PAW DFT in VASP 6.6.1, with the potentials In_d, Ga_d_GW, Zn, O and H, at 450 eV, in a periodic amorphous cell of about 72 metal atoms, made self-consistent at the one k-point (¼, ¼, ¼). Each run begins with a rough one in PBEsol, which in a charged cell gives a BRMIX warning, as it starts from neutral atoms. Every run is a single point at a structure that r²SCAN relaxed in our DFT code, in a cell that a learned potential had quenched. A defect's structure is a minimum from a search about one site. It needn't be the lowest there, nor its charge the stable one. The cell has one defect for about 100 O, and a uniform background cancels any charge. Its O are matched to the perfect film's by the least movement, which also names any vacant site, and a distance from the defect is from the nearest of that site and its H. r²SCAN and LAK are meta-GGAs, and HSE06 is a screened hybrid. A quadrupole coupling, as NMR sees it, is C_Q = eQV_zz/h, where V_zz is the largest principal value in size of the electric field gradient at the nucleus, with the atoms at rest and no spin. η is that tensor's asymmetry, from 0 to 1, and near 1 the sign of C_Q means little. Q is 2.85783 for ²H, −25.58 for ¹⁷O, 772 for ¹¹⁵In, 107 for ⁷¹Ga and 122 for ⁶⁷Zn, in mb (Pyykkö, Mol. Phys. 116, 1328, 2018), the last good to 8%. The cores are frozen, so their polarisation is left out. The atoms described are any H, any hydroxyl's O, the nearest metal to any H on metal and, where electrons are trapped, the nearby metal or pair of metals whose spheres gain most s electrons in r²SCAN. Beside an H, those must also match the metals that hold the electrons in our DFT code. If that leaves no O or no metal, the most changed one is added, which is that within 4 Å whose 1s level the defect moves most, up or down. In, Ga and Zn count as bonded to O within 2.65, 2.35 and 2.5 Å, and to H within 2.45, 2.2 and 2.25, and H to O within 1.3.", "film's_making": "The film is modelled by 6 cubic, periodic and stoichiometric cells of 156 atoms, with no surface and no hydrogen of their own. A learned potential cooled each from a melt, at 10 K/ps from 1,900 to 700 K, at no pressure. 2 more of this film's cells were dropped for beginning to crystallise. r²SCAN relaxed the cells to zero pressure, though a cube keeps a shear stress of about 1 GPa, and aged them: it put a vacancy (neutral, and +2) or a proton at each O, or a hydride beside each metal atom, relaxed, undid that and relaxed again, and kept any form that was over 0.04 eV lower with no O–O or metal–metal bond. A wider search can still find lower ones. A sputtered or ALD film isn't made so, and its structure may differ.", "known_errors": "Against PySCF's r²SCAN with all electrons in 11 small molecules, the gradients at In, Ga and Zn were on average 10 to 12% too small with the usual potentials, and 2 to 4% with semicore ones, which free the next s and p shells. With either they were about 4% too small at O, and 3% too large at H. In four cells of amorphous InGaZnO₄, semicore potentials raised In's by 10%, Ga's by 9% and Zn's by 4%. No value here is corrected for that. In five defects' cells with the usual potentials, a cutoff of 600 eV or four k-points moved an element's in r²SCAN by under 1% on average. No larger cell was tried, and no second code has repeated a film.", "lab_check": "Against seven measured couplings of Zn, Ga and O in crystalline oxides and hydroxides, r²SCAN's median miss was 20%, which misses our bar of 15%, LAK's 20% and HSE06's 18%. r²SCAN's were 20 to 26% too small at three Ga, 43% at the one Zn, and up to 17% too large at three O. With semicore potentials, which we tried afterwards, its median miss was 18%. We found none at In or H, or in a film.", "series": "Quadrupole couplings: single H atoms in oxygen vacancies in amorphous In–Ga–Zn oxide (In:Ga:Zn = 1:1:4)", "cell": {"name": "cell 4, site 125", "atoms_with_no_defect": "In12 Ga12 Zn48 O84", "side_Å": 12.52, "film's_density_g/cm³": 5.7}, "charge": "−1", "hydrogen_is": "H on metal", "metals_about_the_vacant_site_in_the_perfect_film": "InZn3", "atoms_within_4_Å_of_the_defect_or_described_below,_by_their_numbers_in_this_cell,_xyz_in_Å": "the vacant site: -1.05 0.51 1.00; H 155: 0.00 0.00 0.00; Zn 65: -1.08 -1.05 0.99; Zn 44: -0.78 0.99 -1.01; Zn 25: -2.74 0.99 1.25; In 5: -0.68 1.27 2.86; Zn 69: 2.02 -0.93 0.05; O 94: 0.78 -1.91 1.33; O 105: -2.43 1.98 -0.45; O 131: 0.69 2.47 1.81; O 87: -1.02 -0.05 -2.63; O 76: 2.65 0.86 -0.48; O 93: -2.58 -1.49 -0.39; O 75: 1.26 -2.30 -1.23; O 79: -0.25 -0.61 3.72; O 120: 0.12 2.70 -1.49; O 152: -1.90 -2.38 2.18; O 115: -4.51 0.28 1.01; Ga 12: 0.65 -3.43 0.14; Ga 14: -1.86 -1.52 3.79; Zn 35: 0.60 -0.50 -3.53; O 122: -2.15 2.42 3.87; In 7: 2.78 1.99 1.55; Zn 55: -2.59 -1.32 -2.42; In 10: 0.41 3.93 0.30; Ga 15: -4.38 -0.95 -0.27; In 2: 2.20 2.63 -1.91; Zn 67: 1.64 -1.73 3.16; O 80: -1.53 4.45 1.11; Zn 24: -2.61 3.80 2.60; O 95: -3.40 -0.59 4.03", "about_this_form": ["In r²SCAN this form's highest filled level lies over the conduction edge or within 0.3 eV of it, so in a larger cell the band may take its electrons.", "Its H is bonded as at charge +1, and metals nearby trap the two further electrons. Except in Ga-rich films with no In, such forms nearly always lie over their site's form at +1 in HSE06, even with the Fermi level at the conduction edge."], "nuclei": [{"nucleus": "²H of atom 155", "is": "an H on metal", "neighbours_(and_how_many_O_each_metal_has)": "Zn at 1.62 Å (3 O), Zn at 1.80 Å (3 O), Zn at 2.23 Å (4 O); nearest O at 2.46 and 2.82 Å", "C_Q_MHz": {"r²SCAN": 0.054, "LAK": 0.056, "HSE06": 0.055}, "η": {"r²SCAN": 0.62, "LAK": 0.62, "HSE06": 0.66}}, {"nucleus": "¹⁷O of atom 105", "is": "the most changed O within 4 Å", "neighbours_(and_how_many_O_each_metal_has)": "Zn at 1.95 Å (4 O), Zn at 1.97 Å (4 O), Zn at 1.99 Å (2 O), Zn at 2.01 Å (3 O)", "from_the_defect_Å": 2.48, "in_the_perfect_film": "Zn at 1.92 Å (4 O), Zn at 1.96 Å (4 O), Zn at 1.97 Å (4 O), Zn at 2.03 Å (4 O)", "moved_from_there_Å": 0.27, "in_the_perfect_film_in_r²SCAN": {"C_Q_MHz": 1.59, "η": 0.41}, "C_Q_MHz": {"r²SCAN": -2.46, "LAK": -2.37, "HSE06": -2.51}, "η": {"r²SCAN": 0.57, "LAK": 0.54, "HSE06": 0.55}}, {"nucleus": "⁶⁷Zn of atom 44", "is": "the nearest metal to an H on metal", "neighbours": "O at 1.94, 1.98 and 2.01 Å; H at 1.62 Å; nearest metal Zn at 2.88 Å", "from_the_defect_Å": 1.62, "in_the_perfect_film": "O at 1.92, 1.94, 1.99 and 2.03 Å; nearest metal Zn at 2.91 Å", "moved_from_there_Å": 0.24, "in_the_perfect_film_in_r²SCAN": {"C_Q_MHz": 21.0, "η": 0.65}, "C_Q_MHz": {"r²SCAN": 15.1, "LAK": 15.4, "HSE06": 15.7}, "η": {"r²SCAN": 0.52, "LAK": 0.52, "HSE06": 0.52}}, {"nucleus": "⁶⁷Zn of atom 25", "is": "a metal with a share of the trapped electrons", "neighbours": "O at 1.92 and 1.99 Å; nearest metal In at 2.63 Å", "from_the_defect_Å": 1.77, "in_the_perfect_film": "O at 1.93, 1.97, 2.01 and 2.07 Å; nearest metal Zn at 2.89 Å", "moved_from_there_Å": 0.39, "s_electrons_gained_in_r²SCAN": 0.14, "in_the_perfect_film_in_r²SCAN": {"C_Q_MHz": 22.5, "η": 0.28}, "C_Q_MHz": {"r²SCAN": 43.6, "LAK": 44.6, "HSE06": 44.8}, "η": {"r²SCAN": 0.42, "LAK": 0.43, "HSE06": 0.45}}, {"nucleus": "¹¹⁵In of atom 5", "is": "a metal with a share of the trapped electrons", "neighbours": "O at 2.10, 2.11, 2.13 and 2.25 Å; nearest metal Zn at 2.63 Å", "from_the_defect_Å": 2.04, "in_the_perfect_film": "O at 2.06, 2.06, 2.12, 2.13 and 2.15 Å; nearest metal Zn at 3.03 Å", "moved_from_there_Å": 0.29, "s_electrons_gained_in_r²SCAN": 0.08, "in_the_perfect_film_in_r²SCAN": {"C_Q_MHz": 201, "η": 0.53}, "C_Q_MHz": {"r²SCAN": -123, "LAK": -136, "HSE06": -138}, "η": {"r²SCAN": 0.84, "LAK": 0.75, "HSE06": 0.78}}], "other_atoms_within_4_Å": {"columns": "the atom (and its neighbours), its distance from the defect in Å, C_Q in MHz in the perfect film in r²SCAN, the same here in r²SCAN, LAK and HSE06, and η here in r²SCAN", "rows": ["Zn 65 (3 O and 1 H, was 4 O) 1.56 32.8 24.1 24.1 24.0 0.62", "Zn 69 (4 O and 1 H, was 4 O) 2.23 -19.5 -19.6 -20.0 -20.2 0.68", "O 94 (GaZn3) 2.46 -3.62 -3.61 -3.52 -3.69 0.12", "O 131 (In3Zn) 2.74 2.37 2.03 1.90 2.18 0.81", "O 87 (Zn4, was Zn3) 2.82 4.16 2.33 2.20 2.37 0.66", "O 76 (In2GaZn) 2.83 -2.92 -2.63 -2.53 -2.69 0.15", "O 93 (GaZn3) 2.87 -3.36 -2.72 -2.68 -2.81 0.21", "O 75 (Ga2Zn) 2.90 3.72 3.69 3.43 3.85 0.44", "O 79 (InGaZn2) 3.04 -2.15 -1.77 -1.80 -1.87 0.95", "O 120 (In2Zn2) 3.08 -2.05 -1.96 -1.88 -2.03 0.68", "O 152 (GaZn2) 3.23 4.36 5.12 4.73 5.36 0.35", "O 115 (GaZn2) 3.46 4.85 5.01 4.67 5.19 0.73", "Ga 12 (4 O) 3.49 14.3 15.8 15.8 16.5 0.55", "Ga 14 (4 O) 3.54 -11.1 10.5 10.4 10.9 0.69", "Zn 35 (4 O) 3.61 -31.7 -32.1 -32.4 -33.5 0.85", "O 122 (In2Zn2, was InZn3) 3.61 1.26 -1.45 -1.40 -1.52 0.32", "In 7 (6 O) 3.76 184 181 177 192 0.61", "Zn 55 (5 O) 3.78 29.6 31.0 31.8 31.4 0.61", "In 10 (6 O) 3.79 113 119 120 126 0.97", "Ga 15 (4 O) 3.86 -16.9 -15.4 -15.4 -16.1 0.76", "In 2 (6 O) 3.92 87 90 90 96 0.15", "Zn 67 (5 O) 3.96 27.9 27.8 28.6 28.1 0.55", "O 80 (InZn3) 3.97 -3.62 -3.74 -3.63 -3.85 0.49", "Zn 24 (4 O) 3.97 41.7 29.4 30.0 30.1 0.42", "O 95 (GaZn2) 3.98 5.21 5.36 5.03 5.54 0.31"]}, "run_times": ["r²SCAN ground state, with core levels and field gradients, in VASP, 2 runs (156 atoms): 502 to 666 s each on 16 vCPUs (AMD EPYC).", "LAK ground state, with core levels and field gradients, in VASP (156 atoms): 681 s on 16 vCPUs (AMD EPYC).", "HSE06 ground state, with core levels and field gradients, in VASP (156 atoms): 3,450 s on 16 vCPUs (Intel Xeon)."]}